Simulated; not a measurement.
{"formula": "Mg3AgZn8", "space_group": "P3m1", "property": "plasma frequency and Fermi velocity", "method": {"name": "r²SCAN", "program": "The DFT code and BoltzTraP2 26.3.1", "known_error": "In our tests on 28 metals, its plasma frequencies missed the measured ones by 13% in the median and were mostly too high, most of all in the magnets Fe and FeSn, at 1.7 and 2.6 times the measured."}, "notes": ["BoltzTraP2 interpolated the bands from 991 irreducible k-points. The sums over the Fermi surface are at 300 K, without spin–orbit coupling. The plasma frequency is Drude's, unscreened. All electrons are taken to have one mean free path λ, which isn't calculated. Correlations that make electrons heavier are left out."], "values": {"plasma_frequency_eV": 5.46, "rms_fermi_velocity_1e5_m_per_s": 8.75, "resistivity_times_mean_free_path_1e-16_ohm_m2": 15.4, "lowest_plasma_frequency_eV": 5.23, "highest_plasma_frequency_eV": 5.9, "resistivity_times_mean_free_path_along_best_axis_1e-16_ohm_m2": 13.5, "resistivity_times_mean_free_path_along_worst_axis_1e-16_ohm_m2": 16.6}, "structure": {"cell": {"a": 5.075, "c": 8.456}, "sites": [["Mg", "1a", 0, 0, 0], ["Mg", "1a", 0, 0, 0.3769], ["Mg", "1b", "1/3", "2/3", 0.5082], ["Ag", "1b", "1/3", "2/3", 0.8749], ["Zn", "1c", "2/3", "1/3", 0.4442], ["Zn", "1c", "2/3", "1/3", 0.9427], ["Zn", "3d", 0.4976, 0.5024, 0.1919], ["Zn", "3d", 0.8357, 0.1643, 0.6939]], "relaxed_in": "r²SCAN", "starting_structure": "a calculated one from the Alexandria database"}, "ground_state": {"method": "r²SCAN", "program": "dft", "energy_above_hull_meV_per_atom": 0, "magnetic_order": "none"}, "notes_on_the_results": {"notes": ["The plasma frequency is 5.23 eV in the ab plane and 5.90 along c, with a root mean square of 5.46. On their own k-mesh, these sums have 0.23 states per eV and atom at the Fermi level.", "The resistivity times λ is 16.6 × 10⁻¹⁶ Ω m² in the ab plane and 13.5 along c, with a harmonic mean of 15.4."]}, "run_times": {"this_property": ["r²SCAN single point with band energies (12 atoms, 288 k-points, bands at 54 k-points): 31 s on 4 vCPUs (AMD EPYC).", "r²SCAN single point with band energies, 6 runs (12 atoms, 288 k-points): from 17 s (bands at 147 k-points) to 42 s (bands at 991 k-points) on 16 vCPUs (AMD EPYC), summing to 3.0 min.", "BoltzTraP2, band interpolation and Boltzmann transport, 4 runs (12 atoms, 5 bands): from 11 s (147 irreducible k-points) to 24 s (991 irreducible k-points) on 4 vCPUs (AMD EPYC), summing to 63 s.", "Together these used 54 vCPU-minutes."]}}